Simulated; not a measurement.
{"formula": "BaMg2Si2O7", "space_group": "C2/c", "property": "Seebeck coefficient against doping and temperature", "of": {"carriers": "holes"}, "method": {"name": "Boltzmann equation at a constant relaxation time, on HSE06's bands with spin–orbit coupling, as our own script fitted them to its levels and r²SCAN's", "program": "The DFT code and BoltzTraP2 26.3.1", "known_error": "In our only tests with gaps over 1 eV in r²SCAN, on three oxides and TiCoSb, whose gaps reach 2.2 eV, it fell short of all 14 measured coefficients, typically by a third. Our checks add no k-points between the lines that a note describes, so a value can occasionally be off by several times what they show, above all where many bands cross near an edge, as in a supercell."}, "notes": ["Each mass is that of one parabolic band with as many holes and the same conductivity or Seebeck coefficient.", "The values without an axis are for grains of all orientations side by side. In so low a symmetry the axes are the conductivity's principal ones, which are found anew at each doping and temperature.", "While one sign of carrier conducts, the coefficient depends on how the relaxation time changes with energy, and not on its length. The second set of values has scattering in proportion to the density of states, which in doped crystals missed measurements by more, nearly always falling short, and sometimes had the wrong sign.", "The highest power factor is sought among the dopings of 10¹⁷ to 10²¹ per cm³ that give the coefficient the carriers' own sign, and leave the Fermi level within 0.5 eV of the gap.", "Doping only moves the Fermi level in the static crystal's bands, which is crude at 10²¹ per cm³. Phonon drag and polarons are left out, and whether the crystal can be so doped or so heated isn't calculated.", "The remaining notes are on the crystal's structure and ground state.", "The gap in r²SCAN is typically 20 to 30% too narrow, by our tests."], "caution": "Some of these results are doubtful; see the notes after them.", "values": {"net_doping_per_cm3": [1e+18, 1e+19, 1e+20, 1e+21], "seebeck_coefficient_microvolt_per_K": {"300 K": [730, 532, 333, 140], "600 K": [801, 602, 404, 209], "900 K": [842, 644, 446, 249]}, "seebeck_coefficient_with_scattering_by_density_of_states_microvolt_per_K": {"300 K": [704, 506, 308, 110], "600 K": [774, 576, 378, 182], "900 K": [820, 621, 423, 227]}, "seebeck_coefficient_by_axis_microvolt_per_K": {"best conducting": {"300 K": [null, null, null, null], "600 K": [null, null, null, null], "900 K": [null, null, null, null]}, "second": {"300 K": [728, 530, 331, 130], "600 K": [786, 588, 390, 192], "900 K": [824, 626, 427, 230]}, "third": {"300 K": [785, 587, 391, 214], "600 K": [854, 655, 457, 258], "900 K": [884, 685, 487, 288]}}, "conductivity_over_relaxation_time_1e18_per_ohm_m_s": {"300 K": [0.0026, 0.026, 0.25, 2.1], "600 K": [null, null, null, null], "900 K": [null, null, null, null]}, "conductivity_over_relaxation_time_by_axis_1e18_per_ohm_m_s": {"best conducting": {"300 K": [null, null, null, null], "600 K": [null, null, null, null], "900 K": [null, null, null, null]}, "second": {"300 K": [0.0031, 0.031, 0.31, 2.6], "600 K": [0.0017, 0.017, 0.17, 1.5], "900 K": [0.0012, 0.012, 0.12, 1.1]}, "third": {"300 K": [0.00047, 0.0046, 0.046, 0.45], "600 K": [0.00044, 0.0044, 0.044, 0.44], "900 K": [0.0004, 0.004, 0.04, 0.39]}}, "fermi_level_below_the_valence_band_top_eV": {"300 K": [-0.17, -0.11, -0.05, 0.02], "600 K": [-0.4, -0.28, -0.16, -0.03], "900 K": [-0.64, -0.46, -0.28, -0.1]}, "conductivity_mass_in_electron_masses": {"300 K": [11, 11, 11, 13], "600 K": [null, null, null, null], "900 K": [null, null, null, null]}, "seebeck_mass_in_electron_masses": {"300 K": [6.2, 6.2, 6.2, 5.6], "600 K": [5.4, 5.4, 5.4, 5.2], "900 K": [5.0, 5.0, 5.0, 4.8]}, "highest_power_factor_over_relaxation_time_1e10_W_per_m_K2_s": {"300 K": 4.5, "600 K": null, "900 K": null}, "doping_at_that_power_factor_per_cm3": {"300 K": 6e+20, "600 K": null, "900 K": null}, "seebeck_coefficient_at_that_power_factor_microvolt_per_K": {"300 K": 187, "600 K": null, "900 K": null}, "gap_of_these_bands_eV": 6.47}, "structure": {"cell": {"a": 7.245, "b": 12.688, "c": 13.755, "beta": 90.21}, "sites": [["Ba", "8f", 0.1996, 0.0179, 0.1204], ["Mg", "4e", 0, 0.2293, 0.25], ["Mg", "4e", 0, 0.7691, 0.25], ["Mg", "8f", 0.0391, 0.235, 0.5095], ["Si", "8f", 0.1762, 0.3957, 0.6207], ["Si", "8f", 0.2142, 0.3729, 0.1337], ["O", "8f", 0.0049, 0.3204, 0.8654], ["O", "8f", 0.0762, 0.2741, 0.1138], ["O", "8f", 0.0911, 0.483, 0.1204], ["O", "8f", 0.1148, 0.1158, 0.9408], ["O", "8f", 0.1704, 0.1151, 0.2957], ["O", "8f", 0.222, 0.1418, 0.7536], ["O", "8f", 0.2514, 0.1394, 0.486]], "relaxed_in": "r²SCAN", "starting_structure": "a measured one from the Crystallography Open Database"}, "ground_state": {"method": "r²SCAN", "program": "dft", "energy_above_hull_meV_per_atom": 3, "magnetic_order": "none"}, "notes_on_the_results": {"notes": ["The holes are so heavy that they may hop rather than move in bands, which the calculation assumes.", "The bands are r²SCAN's, corrected by a fit to HSE06's own levels at 36 k-points. Near the edges the fit misses a point that is left out of it by about 2 meV, on average.", "The bands have a gap of 6.47 eV, against a gap of 5.45 eV in r²SCAN with spin–orbit coupling.", "The sums count the calculated bands' states within 1.2 eV of the band edges, with BoltzTraP2's limit on the Fermi function's argument (fd._FD_XMAX) set to 60. For the second set, our script finds the mean squared velocity at each energy in bins of 0.005 meV, on up to eight randomly shifted k-meshes.", "BoltzTraP2 interpolated the bands from 520 k-points that symmetry leaves distinct, and misses further points near the edges by about 2 meV. The crystal's lattice planes lie up to 13.8 Å apart, so each k-point near a band edge was put on a line of 16 across the zone, at right angles to those planes. As a check, the sums were repeated with lines of half as many, and with a Fourier series that is smoother from one line to the next, each time with other random shifts. That changes the given tables of Seebeck coefficients and conductivities by 5% or less, with a coefficient's size taken as at least 86 μV/K and at most 500. Any that it changes by over 5%, or doesn't give, is null, as is an axis's coefficient wherever its conductivity is. So is any mass or power factor that rests on one, or itself changes by over 10%, or whose best doping isn't settled."]}, "run_times": {"this_property": ["r²SCAN+SOC single point with band energies, 6 runs (48 atoms, 16 k-points): from 42 s (bands at 6 k-points) to 2.2 min (bands at 32 k-points) on 16 vCPUs, summing to 9.1 min.", "Gaussian-process model of a hybrid's correction to the bands, 3 runs: 1 to 2 s each on 4 vCPUs (AMD EPYC), summing to 5 s.", "HSE06+SOC single point with band energies, 5 runs (48 atoms, 12 k-points, bands at 6 k-points, light settings): 6.3 to 22 min each on 8 vCPUs, summing to 80 min.", "r²SCAN+SOC single point with band energies, 8 runs (48 atoms, 16 k-points): from 1.7 min to 6.3 min (both of those: bands at 50 k-points) on 16 vCPUs (Intel Xeon), summing to 31 min.", "BoltzTraP2, band interpolation and Boltzmann transport, 3 runs (48 atoms, 30 bands): from 19 s (262 irreducible k-points) to 28 s (520 irreducible k-points) on 4 vCPUs (AMD EPYC), summing to 73 s.", "Together these used 21 vCPU-hours."]}}